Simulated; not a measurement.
{"formula": "Cu3N", "space_group": "Pm-3m", "property": "relaxed structure and ground state", "method": {"name": "PBE", "program": "VASP 6.6.1", "in_general": "The crystal is relaxed with density functional theory in VASP, a plane-wave PAW code, using PBE, a GGA functional, with spin. DFT starts from a learned potential's guess (PET-MAD or PET-OMat) where that lies near the starting structure, and from the starting structure too where the guess goes far. A few collinear magnetic orders are tried wherever a moment survives, and the relaxation keeps the starting symmetry unless such an order lowers it. All this is at 0 K, for perfectly ordered crystals, without zero-point energy, spin–orbit coupling, a Hubbard U or long-range dispersion forces. VASP gives the energies, forces and stresses, and our own optimiser moves the atoms and the cell, with the stress corrected for the finite cutoff."}, "values": {"volume_Å3_per_atom": 14.03, "density_g_per_cm3": 6.06, "formation_energy_eV_per_atom": 0.295, "band_gap_eV": 0.22, "least_direct_gap_eV": 0.75, "magnetic_order": "none"}, "structure": {"cell": {"a": 3.828}, "sites": [["Cu", "3c", 0, 0.5, 0.5], ["N", "1b", 0.5, 0.5, 0.5]], "relaxed_in": "PBE", "starting_structure": "a measured one from the Crystallography Open Database", "before_relaxation": {"space_group": "Pm-3m", "cell": {"a": 3.814}, "sites": [["Cu", "3c", 0, 0.5, 0.5], ["N", "1b", 0.5, 0.5, 0.5]]}}, "measured": ["Measured at an unlisted temperature: a = 3.814 Å (Zachwieja and Jacobs, Journal of the Less-Common Metals 161, 175, 1990; COD 1536894). The relaxed volume is 1.1% larger."], "notes_on_the_results": {"notes": ["Relaxed Cu₃N: space group Pm-3m, 4 atoms in the primitive cell, 14.03 Å³ per atom, 6.06 g/cm³", "Neighbours: Cu has 2 N at 1.91 Å (180° apart) and 8 Cu at 2.71 Å. N has 6 Cu at 1.91 Å [NCu₆ octahedron].", "Formation energy: 0.295 eV per atom, from fcc Cu (space group Fm-3m) and N₂ molecules.", "Magnetism: no moments survive from a start with parallel spins.", "Band gap (PBE): 0.22 eV, indirect, from R to M. The least direct gap is 0.75 eV, at a point near k = (0.5, 0.5, 0.25). Here k is in the reciprocal axes of the conventional cell."]}, "run_times": {"this_calculation": ["VASP, PBE single point, 2 runs (4 atoms): 8 s (500 k-points) and 12 s (5×5×5 k-mesh, spin-polarised, light settings) on 16 vCPUs (AMD EPYC).", "The learned potential PET-OMat, finite-difference Hessian to precondition DFT's relaxation (4 atoms): 7 s on 4 vCPUs (Intel Xeon).", "VASP, PBE relaxation (4 atoms, 5×5×5 k-mesh, 3 steps): 15 s on 16 vCPUs (AMD EPYC).", "VASP, PBE single point with band energies (4 atoms, 500 k-points, bands at 99 k-points): 15 s on 16 vCPUs (AMD EPYC).", "Together these used 14 vCPU-minutes."]}}